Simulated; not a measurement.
{"formula": "CoInZrS3", "space_group": "Cmcm", "property": "magnetic ordering temperature, exchange couplings and magnons", "method": {"name": "r²SCAN linear response, with a classical Monte Carlo", "program": "The DFT code and UppASD 6.0.2"}, "notes": ["The spins are turned slightly, with all the electrons free to relax, and the energy is mapped on E = −Σ J e·e over pairs of unit vectors, so a positive J favours parallel spins.", "The magnons are from linear spin-wave theory without anisotropy.", "The Curie–Weiss temperature is much rougher than an ordering temperature, and can have the wrong sign where couplings compete.", "A coupling's neighbours are the number of such pairs that an atom of its first site has, on average.", "With the same couplings, quantum spins S would have mean-field and Curie–Weiss temperatures (S + 1)/S times as large as these classical ones.", "The remaining notes are on the crystal's structure and ground state.", "r²SCAN's large moments can open a gap in a chalcogenide or pnictide of Fe, Co or Ni that is really a metal, as FeSe is, though a real gap may also be over twice as wide.", "r²SCAN can choose the wrong magnetic order, or give one to a crystal that really has none.", "r²SCAN puts the magnetic metals Cr, Fe and Co too low in energy beside many of their compounds, so this crystal's energy above the hull may be too high."], "caution": "Some of these results are doubtful; see the notes after them.", "structure": {"cell": {"a": 3.66, "b": 14.034, "c": 9.805}, "sites": [["Co", "4c", 0, 0.4535, 0.25], ["In", "4c", 0, 0.7319, 0.25], ["Zr", "4a", 0, 0, 0], ["S", "4c", 0, 0.0576, 0.25], ["S", "8f", 0, 0.3741, 0.0498]], "relaxed_in": "r²SCAN", "starting_structure": "a calculated one from the Open Quantum Materials Database"}, "values": {"neel_temperature_K": 50, "mean_field_temperature_K": 130, "curie_weiss_temperature_K": -96, "model_keeps_the_order": true, "magnon_bandwidth_meV": 44, "fastest_magnon_speed_km_per_s": 16, "slowest_magnon_speed_km_per_s": 1.1, "mean_spins_with_what_they_induce_μB": {"Co": 1.92}, "chief_couplings": [{"pair": "Co–Co", "distance_Å": 3.66, "neighbours": 2, "spins": "opposed", "J_meV": -8.8}, {"pair": "Co–Co", "distance_Å": 5.07, "neighbours": 2, "spins": "parallel", "J_meV": 3.8}, {"pair": "Co–Co", "distance_Å": 6.26, "neighbours": 4, "spins": "opposed", "J_meV": -2.1}, {"pair": "Co–Co", "distance_Å": 7.25, "neighbours": 4, "spins": "half opposed", "J_meV": -0.45}, {"pair": "Co–Co", "distance_Å": 7.75, "neighbours": 4, "spins": "half opposed", "J_meV": -1.0}, {"pair": "Co–Co", "distance_Å": 8.91, "neighbours": 4, "spins": "half opposed", "J_meV": -0.43}, {"pair": "Co–Co", "distance_Å": 8.91, "neighbours": 4, "spins": "parallel", "J_meV": 0.08}]}, "ground_state": {"method": "r²SCAN", "program": "dft", "energy_above_hull_meV_per_atom": 50, "magnetic_order": "antiferromagnetic"}, "notes_on_the_results": {"notes": ["In this calculation it is an insulator.", "All of one atom's couplings add up to: Co +33.7 meV. In such a sum each counts as positive where it favours this order. The model fades them out between 7 and 14 Å, and each sum is of the faded ones, though the chief couplings are given whole. In the model, parallel spins lie 29 meV per spin above this order, with the structure held.", "This order isn't quite stable in the model, but cooling it in UppASD finds nothing that is lower by a thousandth of its energy.", "In one direction its order has next to no stiffness, since its layers or chains are hardly coupled or since couplings cancel, and a lone layer or chain of such spins never quite orders. So the Monte Carlo's figure is only an estimate: the temperature at which the order spreads across the finite sample that was simulated, or across one of its layers. Whether and where the real crystal orders would depend on its anisotropy and on quantum fluctuations, which are left out.", "The response is on a k-mesh of 60 points, with a smearing of 0.05 eV."]}, "run_times": {"this_property": ["r²SCAN single point (24 atoms, 36 k-points, spin-polarised, light settings): 12 s on 16 vCPUs (AMD EPYC).", "r²SCAN single point with exchange couplings (24 atoms, 60 k-points, spin-polarised): 6.7 min on 16 vCPUs (Intel Xeon).", "UppASD, classical Heisenberg Monte Carlo temperature scan with the model's ground state and spin waves (4 spins and 168 couplings per cell, supercells of some thousands of spins): 1.9 min on 2 vCPUs (AMD EPYC).", "Together these used 1.9 vCPU-hours."]}}